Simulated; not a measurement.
{"formula": "ScMgAuAl", "space_group": "F-43m", "property": "Bader charges", "method": {"name": "r²SCAN, with Bader's analysis of the density", "program": "our DFT code", "known_error": "In our tests on over 100 crystals, our DFT code's and VASP's mean charges of an element differed by 0.01 e in the median, and by about 0.3 e at most, in perchlorates, where our DFT code's match a calculation with all the electrons."}, "notes": ["A Bader charge is not an oxidation state: in a salt it's usually smaller, and in an alloy it also counts how the atoms share the space.", "Our own script averages the atoms' charges, and gives any maximum of the density on a bond between two like atoms of a non-metal or metalloid to those atoms.", "Electrons between the atoms, as in an electride, count as an atom's unless the density has a maximum there.", "The values leave out spin–orbit coupling."], "structure": {"cell": {"a": 6.663}, "sites": [["Sc", "4a", 0, 0, 0], ["Mg", "4b", 0.5, 0.5, 0.5], ["Au", "4c", 0.25, 0.25, 0.25], ["Al", "4d", 0.75, 0.75, 0.75]], "relaxed_in": "r²SCAN", "starting_structure": "a calculated one from the Alexandria database"}, "values": {"mean_charges_e": {"Sc": 1.47, "Mg": 1.58, "Au": -2.17, "Al": -0.87}, "mean_basin_volumes_Å3": {"Sc": 11.6, "Mg": 5.9, "Au": 31.9, "Al": 24.5}}, "ground_state": {"method": "r²SCAN", "program": "our DFT code", "energy_above_hull_meV_per_atom": 118, "magnetic_order": "none"}, "run_times": {"this_property": ["Our DFT code, r²SCAN single point with Bader charges (4 atoms, 14×14×14 k-mesh): 9 s on 4 vCPUs (AMD EPYC)."]}}